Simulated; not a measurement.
{"formula": "Ac2(CN2)NI", "space_group": "Cmmm", "property": "refractive index and optical absorption", "method": {"name": "r²SCAN by independent particles, moved to HSE06's gap, without excitons, local fields, phonons or spin–orbit coupling", "program": "dft", "known_error": "In our tests on 54 crystals with direct gaps over 1.2 eV, it missed the refractive index measured below the gap by 3% on average, while Abbe numbers were about a quarter too high, and absorption near the edge was often only half the measured."}, "notes": ["If p, d or f levels of I form a band edge, spin–orbit coupling mixes them, which can brighten a weak or forbidden transition, though not one that parity forbids, and can shrink the spread between polarisations.", "The onsets share the error of HSE06's gap. In our tests on 150 semiconductors to which it gave 1 to 4 eV, HSE06 missed the measured gap by 0.3 eV on average, and was up to about 1 eV too narrow in ionic ones.", "Coordinates of k are in the reciprocal axes of the conventional cell.", "The remaining notes are on the crystal's structure and ground state.", "The gap in r²SCAN is typically 20 to 30% too narrow, by our tests."], "caution": "Some of these results are doubtful; see the notes after them.", "structure": {"cell": {"a": 10.151, "b": 14.368, "c": 4.165}, "sites": [["Ac", "4g", 0.2213, 0, 0], ["Ac", "4j", 0, 0.3641, 0.5], ["C", "4e", 0.25, 0.25, 0], ["N", "4h", 0.3488, 0, 0.5], ["N", "8p", 0.1776, 0.319, 0], ["I", "4j", 0, 0.1283, 0.5]], "relaxed_in": "r²SCAN", "starting_structure": "a guess, made by putting other elements into a structure that a learned potential had relaxed, and scaling its cell"}, "values": {"refractive_index_at_long_wavelengths": 2.21, "electronic_permittivity": 4.88, "refractive_index_at_589_nm": 2.29, "refractive_index_at_589_nm_by_polarisation": {"along a": 2.27, "along b": 2.35, "along c": 2.26}, "birefringence_at_long_wavelengths": 0.105, "birefringence_at_589_nm": 0.095, "abbe_number": null, "onset_of_direct_absorption_at_1_per_μm_eV": 3.28, "onset_above_band_gap_eV": 0.91, "onset_of_direct_absorption_at_10_per_μm_eV": 3.98, "direct_absorption_at_589_nm_per_μm": 0, "efficiency_of_an_ideal_solar_cell_0.5_μm_thick_by_direct_absorption_percent": 1.6}, "ground_state": {"method": "r²SCAN", "program": "dft", "energy_above_hull_meV_per_atom": 0, "magnetic_order": "none"}, "notes_on_the_results": {"notes": ["Every transition is moved up by 0.63 eV, which makes the least direct gap 3.06 eV, as in HSE06. The band gap in HSE06 is 2.37 eV, and without phonons nothing is absorbed between the two.", "The transition across r²SCAN's least direct gap, at a point near k = (0, 0, 0.36), is forbidden or nearly so: its Kane energy 2|p|²/m is under 0.01 eV. The first transition at that point whose mean Kane energy is 1 eV or more lies 2.18 eV higher.", "Some polarisation reaches 1 per μm at 3.22 eV, and at 3.48 eV all of them do, a spread of 0.26 eV. By axis, it is first reached at 3.39 eV along a, 3.22 eV along b and 3.48 eV along c.", "Up to 10 eV, the mean ε₂, smoothed by 0.1 eV, has peaks of 2.0 at 4.1 eV and 8.1 at 7.0 eV.", "The mean index rises by 0.0706 from 656 to 486 nm, for an Abbe number of 18.3, which doesn't count, since with phonons the crystal would absorb some of that light across its indirect gap.", "Sunlight (AM1.5G) offers 7.9 mA/cm² above the band gap of 2.37 eV, of which a film 500 nm thick on a mirror, with no reflection at its front, absorbs 0.9 by direct transitions. With only the radiative loss of a perfect absorber with that gap, a film's efficiency would be 1.6%. With so indirect a gap a real film also absorbs with a phonon's help, as silicon does, and could be far more efficient."]}, "run_times": {"this_property": ["HSE06 single point with band energies (14 atoms, 54 k-points, bands at 5 k-points): 50 s on 32 vCPUs (Intel Xeon).", "r²SCAN single point with independent-particle optics, 2 runs (14 atoms, 72 k-points): 55 s (1 k-point for the optics, 72 empty bands) and 20 min (106 empty bands, k·p interpolation between the k-points) on 4 vCPUs (Intel Xeon).", "Together these used 1.8 vCPU-hours."]}}